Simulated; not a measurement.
{"material": "amorphous Si₇₅Al₁₆B₉ oxynitride with 55% N", "nominal_atomic_percent": {"Al": 6.48, "B": 3.64, "N": 32.74, "O": 26.79, "Si": 30.36}, "how_its_cells_were_made": "The learned potential PET-MAD-S 1.6 cooled 6 melts of about 100 atoms (starting temperature 3700 to 4300 K) at 100 to 120 K/ps, with its pressure corrected to DFT's, to 45% of their starting temperature, and then to 300 K in a few ps. VASP, in r²SCAN+rVV10 without spin, then relaxed each glass's atoms and volume at 0 K. Springs kept the hot anions from pairing. So fast a quench leaves more disorder than a real glass has, and the composition may really crystallise or unmix.", "cell": "Number 5 of 6. One cell's values scatter about the glass's.", "atoms_in_the_cell": {"Al": 7, "B": 4, "N": 33, "O": 27, "Si": 30}, "structure": {"method": "A learned potential's quench, last relaxed in r²SCAN+rVV10 by our DFT code.", "cubic_cell_side_angstrom": 10.648, "positions_angstrom": {"Al": [[2.18, 5.64, 7.73], [5.84, 9.56, 0.37], [1.21, 4.51, 4.97], [0.09, 3.89, 2.0], [6.56, 9.85, 4.56], [5.22, 6.2, 7.89], [6.46, 6.28, 0.34]], "B": [[1.43, 1.8, 5.51], [7.86, 3.74, 1.13], [0.53, 10.53, 9.52], [10.63, 7.74, 1.15]], "N": [[3.69, 4.26, 3.05], [4.51, 9.91, 9.75], [9.75, 8.16, 8.65], [2.16, 2.93, 5.04], [0.05, 2.02, 6.02], [4.88, 3.12, 5.11], [9.72, 6.94, 6.2], [6.3, 5.99, 2.16], [1.95, 0.44, 5.43], [10.44, 4.04, 3.85], [1.67, 7.29, 7.24], [6.95, 4.26, 0.09], [1.82, 6.19, 4.5], [5.59, 5.84, 4.49], [10.6, 6.75, 0.15], [1.03, 7.75, 2.2], [9.41, 5.24, 8.66], [6.14, 4.74, 7.06], [2.65, 8.74, 5.18], [1.57, 4.93, 9.33], [0.63, 4.73, 6.87], [3.67, 6.8, 2.44], [4.85, 0.07, 4.86], [6.66, 1.81, 6.67], [6.52, 1.08, 3.7], [3.96, 3.88, 0.43], [1.53, 2.75, 1.8], [9.82, 8.94, 1.43], [3.58, 1.5, 3.0], [3.73, 5.79, 6.58], [1.56, 5.23, 1.61], [10.48, 9.0, 4.23], [9.23, 3.87, 0.67]], "O": [[8.76, 1.96, 4.25], [5.37, 10.26, 1.9], [2.84, 6.9, 10.5], [0.79, 0.54, 8.34], [5.34, 2.98, 8.87], [5.37, 7.79, 0.49], [1.19, 0.02, 2.54], [8.84, 4.12, 6.0], [0.2, 9.4, 6.65], [7.52, 9.84, 0.12], [7.9, 3.14, 8.58], [6.52, 10.18, 8.1], [8.7, 0.7, 1.9], [7.93, 6.83, 10.27], [7.43, 3.06, 2.23], [10.05, 0.2, 10.26], [1.53, 9.66, 9.91], [3.17, 9.08, 1.17], [8.9, 0.76, 7.75], [7.7, 10.07, 5.79], [5.27, 7.92, 7.87], [3.95, 10.14, 7.21], [8.47, 6.86, 3.81], [6.47, 8.35, 3.8], [10.43, 2.76, 8.68], [5.31, 5.64, 9.57], [2.79, 0.85, 0.51]], "Si": [[9.62, 5.32, 6.77], [9.37, 6.9, 9.59], [2.19, 1.23, 1.96], [10.33, 1.48, 7.62], [5.04, 9.49, 8.22], [8.43, 4.12, 9.75], [4.79, 5.58, 2.93], [2.01, 6.5, 2.82], [1.49, 5.98, 0.02], [3.01, 10.05, 10.5], [5.25, 4.02, 10.13], [5.1, 4.8, 5.73], [3.42, 10.19, 5.7], [3.52, 2.91, 4.05], [0.3, 4.24, 8.51], [7.93, 1.69, 2.91], [3.79, 7.62, 0.98], [9.68, 3.06, 4.99], [7.5, 0.33, 7.12], [9.58, 7.61, 4.69], [0.37, 9.27, 2.61], [5.79, 1.7, 5.24], [2.56, 7.1, 5.78], [6.79, 6.78, 3.59], [0.09, 7.97, 7.39], [2.8, 3.91, 1.56], [6.5, 3.19, 7.73], [1.08, 9.6, 5.34], [8.97, 10.22, 0.67], [4.94, 0.55, 3.08]]}}, "density": {"method": "The volume that VASP's r²SCAN+rVV10 gave after the learned potential's quench.", "known_error": "It was 4% from the measured density (root mean square) in 45 oxide glasses and dense films.", "g_per_cm3": 2.71}, "thermal_conductivity": {"method": "Calculated by the harmonic theory of Allen and Feldman, in r²SCAN+rVV10 without spin, by our plane-wave PAW DFT code. That relaxed the cell's atoms again at its volume, to 0.003 eV/Å, and found its force constants by perturbation theory, at 500 eV and Γ. They were interpolated to 4×4×4 wavevectors, with the long-ranged forces of the Born charges. A mode's diffusivity sums its couplings to the others by the heat flux, and we gave that sum's delta function a Gaussian's standard deviation of 1.7 meV, which is four spacings of the lower half of the modes. The modes have Bose–Einstein statistics, and the structure is frozen at every temperature. Anharmonicity, the long free paths of sound waves, any electrons' heat and a film's interfaces are left out.", "known_error": "It usually reads low, and it failed its check on films. For about 55 bulk oxide glasses at room temperature, it gave a median 0.8 of the measured value, and 0.65 to 1.1 for eight in ten. About a quarter of those were measured as diffusivities, which we multiplied by our own heat capacities. For 19 oxide and nitride films the median was 0.8 too, but that range was 0.5 to 1.6, and it predicted the changes between one laboratory's films no better than assuming none. In–Zn and In–Ga–Zn oxides read 0.45 to 0.75, and no oxide of Hf or Zr could be checked. Other temperatures are nearly unchecked, and the cold values can be much lower still, as Si₃N₄'s was at 100 K.", "cautions": ["Some of these results are doubtful; see the notes after them."], "at_300_k_w_per_m_k": 1.11, "along_x_y_and_z_at_300_k_w_per_m_k": [1.12, 1.09, 1.13], "by_temperature_w_per_m_k": {"100 K": 0.448, "150 K": 0.69, "200 K": 0.873, "250 K": 1.01, "300 K": 1.11, "400 K": 1.25, "500 K": 1.34, "600 K": 1.39}, "notes_on_the_results": {"cautions": ["In this cell, halving or doubling the Gaussian changes the value at 100 K by 11%."]}}, "dielectric_response": {"method": "Perturbation theory in r²SCAN+rVV10 by our DFT code, on a shifted 2×2×2 mesh, with the ions' part from the harmonic modes at Γ. One soft mode can dominate that part in a cell.", "known_error": "These weren't themselves checked against measurements. In 356 oxide cells both constants were a median 2% above those of a method in VASP, whose static constant erred by about 25% against measured oxides. That one was 1.6 to 1.8 times too high for five of nine films with much La or Zr, and only 0.4 to 0.6 of the four highest measured constants, those of Nb₂O₅, SrTa₂O₆, LaLuO₃ and a bismuth borate.", "electronic_dielectric_constant": 3.23, "static_dielectric_constant": 6.39, "mean_born_charges_e": {"Al": 2.71, "B": 2.12, "N": -2.21, "O": -1.87, "Si": 3.19}}, "run_times": ["r²SCAN+rVV10 relaxation, perturbation theory with a field and Allen–Feldman sums in our DFT code (101 atoms): 434 s on 16 vCPUs (AMD EPYC)."]}